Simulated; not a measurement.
{"series": "Core levels after a step on bare Ge(100), with buckled dimers (p(2×2)): AlMe₃ monomer loses one Me after another, the first as it arrives from the gas", "what_changes": "the number of ligands already lost", "about": "These values are gathered from the members' own records, and the series may have further members that aren't given here. A pair of members is compared in the methods that have both. The methods disagree on it if two put it in opposite orders, each by more than any stated margin, and it's otherwise too close to tell if one is within that margin. Signs are counted likewise. A percentage is null where the mean size is within the margin. Agreement between methods doesn't show that they're right.", "quantities": [{"quantity": "Al 2p3/2 binding energy from the clean face's vacuum level, in eV", "methods_and_checks": ["Plane-wave PAW DFT in VASP 6.6.1, as the difference of total energies with and without a core hole, corrected on a surface for the hole's periodic images. Each functional takes the same structure, which r²SCAN+rVV10 in our DFT code relaxed, mostly from a learned potential's proposal. Each element's binding energies are tied to one measured line, so the functionals' agreement on their size shows little, and it's their changes between members that test them. The runs have a frozen core, and on our test molecules r²SCAN's 2p shifts of Al, Si, P and S were on average 6 to 7% larger than all-electron PySCF's, by up to 0.6 eV, and some metals' were off by as large a share or more. A small shift whose initial- and final-state parts nearly cancel can be off by a larger one. A member with unlike atoms of an element gives the sort that its note names. Unless the quantity names an element, that atom can be of another element from one member to the next, as the one that binds comes first. Outside metals each face has its own zero, its vacuum level, so a change of binding energy between faces includes that of their potentials, and spectra wouldn't show it as it stands. Members can differ in their site and coverage, and their own records have the known errors."], "members": [{"member": "0", "note": "2p3/2 of Al in C2H6Al, bonded to 2 C, and to 2 Ge of the surface; its sort is unchecked against measurements", "r²SCAN": 77.26, "HSE06": 77.17, "PBEsol": 77.22}, {"member": "1", "note": "2p3/2 of Al in CH3Al, bonded to C, and to 3 Ge of the surface; its sort is unchecked against measurements", "r²SCAN": 77.84, "HSE06": 77.83, "PBEsol": 77.76}], "agreement": {"margin": 0.1, "all methods": {"on_each_member's_sign": {"agree": 2, "disagree": 0}, "on_each_pair's_order": {"agree": 1, "disagree": 0}}, "HSE06 against r²SCAN": {"on_each_member's_sign": {"agree": 2, "disagree": 0}, "on_each_pair's_order": {"agree": 1, "disagree": 0}, "mean_difference": -0.05, "mean_absolute_difference_as_percent_of_the_mean_size": 0.1, "mean_absolute_difference_in_changes_between_members_as_percent_of_their_mean_size": 13.8}, "PBEsol against r²SCAN": {"on_each_member's_sign": {"agree": 2, "disagree": 0}, "on_each_pair's_order": {"agree": 1, "disagree": 0}, "mean_difference": -0.06, "mean_absolute_difference_as_percent_of_the_mean_size": 0.1, "mean_absolute_difference_in_changes_between_members_as_percent_of_their_mean_size": 6.9}}}, {"quantity": "C 1s binding energy from the clean face's vacuum level, in eV", "methods_and_checks": ["Plane-wave PAW DFT in VASP 6.6.1, as the difference of total energies with and without a core hole, corrected on a surface for the hole's periodic images. Each functional takes the same structure, which r²SCAN+rVV10 in our DFT code relaxed, mostly from a learned potential's proposal. Each element's binding energies are tied to one measured line, so the functionals' agreement on their size shows little, and it's their changes between members that test them. The runs have a frozen core, and on our test molecules r²SCAN's 2p shifts of Al, Si, P and S were on average 6 to 7% larger than all-electron PySCF's, by up to 0.6 eV, and some metals' were off by as large a share or more. A small shift whose initial- and final-state parts nearly cancel can be off by a larger one. A member with unlike atoms of an element gives the sort that its note names. Unless the quantity names an element, that atom can be of another element from one member to the next, as the one that binds comes first. Outside metals each face has its own zero, its vacuum level, so a change of binding energy between faces includes that of their potentials, and spectra wouldn't show it as it stands. Members can differ in their site and coverage, and their own records have the known errors."], "members": [{"member": "0", "note": "1s of C in CH3, bonded to 3 H, and to Ge of the surface; its sort is unchecked against measurements", "r²SCAN": 288.58, "HSE06": 288.57, "PBEsol": 288.59}, {"member": "1", "note": "1s of C in CH3, bonded to 3 H, and to Ge of the surface; its sort is unchecked against measurements", "r²SCAN": 288.6, "HSE06": 288.59, "PBEsol": 288.61}], "agreement": {"margin": 0.1, "all methods": {"on_each_member's_sign": {"agree": 2, "disagree": 0}, "on_each_pair's_order": {"agree": 0, "disagree": 0, "too_close_to_tell": 1}}, "HSE06 against r²SCAN": {"on_each_member's_sign": {"agree": 2, "disagree": 0}, "on_each_pair's_order": {"agree": 0, "disagree": 0, "too_close_to_tell": 1}, "mean_difference": -0.01, "mean_absolute_difference_as_percent_of_the_mean_size": 0.0, "mean_absolute_difference_in_changes_between_members_as_percent_of_their_mean_size": null}, "PBEsol against r²SCAN": {"on_each_member's_sign": {"agree": 2, "disagree": 0}, "on_each_pair's_order": {"agree": 0, "disagree": 0, "too_close_to_tell": 1}, "mean_difference": 0.01, "mean_absolute_difference_as_percent_of_the_mean_size": 0.0, "mean_absolute_difference_in_changes_between_members_as_percent_of_their_mean_size": null}}}, {"quantity": "shift from the substrate's own line, of a surface atom that the species has changed, in eV", "methods_and_checks": ["Plane-wave PAW DFT in VASP 6.6.1, as the difference of total energies with and without a core hole, corrected on a surface for the hole's periodic images. Each functional takes the same structure, which r²SCAN+rVV10 in our DFT code relaxed, mostly from a learned potential's proposal. Each element's binding energies are tied to one measured line, so the functionals' agreement on their size shows little, and it's their changes between members that test them. The runs have a frozen core, and on our test molecules r²SCAN's 2p shifts of Al, Si, P and S were on average 6 to 7% larger than all-electron PySCF's, by up to 0.6 eV, and some metals' were off by as large a share or more. A small shift whose initial- and final-state parts nearly cancel can be off by a larger one. A member with unlike atoms of an element gives the sort that its note names. Unless the quantity names an element, that atom can be of another element from one member to the next, as the one that binds comes first. Outside metals each face has its own zero, its vacuum level, so a change of binding energy between faces includes that of their potentials, and spectra wouldn't show it as it stands. Members can differ in their site and coverage, and their own records have the known errors."], "members": [{"member": "0", "note": "3d5/2 of surface Ge bonded to 3 Ge, and to C of the species; its sort is unchecked against measurements", "r²SCAN": 0.05, "HSE06": 0.07, "PBEsol": 0.04}, {"member": "1", "note": "3d5/2 of surface Ge bonded to 3 Ge, and to C of the species; its sort is unchecked against measurements", "r²SCAN": 0.0, "HSE06": 0.02, "PBEsol": 0.0}], "agreement": {"margin": 0.1, "all methods": {"on_each_member's_sign": {"agree": 0, "disagree": 0, "too_close_to_tell": 2}, "on_each_pair's_order": {"agree": 0, "disagree": 0, "too_close_to_tell": 1}}, "HSE06 against r²SCAN": {"on_each_member's_sign": {"agree": 0, "disagree": 0, "too_close_to_tell": 2}, "on_each_pair's_order": {"agree": 0, "disagree": 0, "too_close_to_tell": 1}, "mean_difference": 0.02, "mean_absolute_difference_as_percent_of_the_mean_size": null, "mean_absolute_difference_in_changes_between_members_as_percent_of_their_mean_size": null}, "PBEsol against r²SCAN": {"on_each_member's_sign": {"agree": 0, "disagree": 0, "too_close_to_tell": 2}, "on_each_pair's_order": {"agree": 0, "disagree": 0, "too_close_to_tell": 1}, "mean_difference": -0.005, "mean_absolute_difference_as_percent_of_the_mean_size": null, "mean_absolute_difference_in_changes_between_members_as_percent_of_their_mean_size": null}}}]}